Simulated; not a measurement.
{"fragment": "WO", "formula": "WO", "covered_by": "Si*, 21 in the cell, or 16.9 a nm²", "face": "tetragonal WSi₂(112)", "about": "Part of a network of reactions for the thermal atomic layer deposition of WSi2 on itself. The slab was cut from the crystal at rev-vdW-DF2's lattice (a = 3.226, c = 7.858 Å), and is 8.4 Å thick, with its lowest 57% of atoms held and Si outermost. In rev-vdW-DF2 it had the lowest surface energy of 19 endings of 9 low-index faces that aren't polar, each in its smallest cell, at chemical potentials midway between those of the film's equilibria with its two neighbouring solids. In rev-vdW-DF2's tests of this slab with Cl, CO and an adatom, a finer k-mesh than the energies' moved an energy of adsorption by up to 0.005 eV (0.3%), a wider cell (where the site was the same) by 0.04 eV (2.4%), and more held layers by 0.09 eV (5.5%), where the percentages are of those energies' mean size. Its outer atoms shift off their symmetric places, in patterns that lie within 0.02 eV a cell of one another. The film is taken to be this form of the crystal, though it may grow in another, or be amorphous.", "method": "Plane-wave PAW DFT in our DFT code. rev-vdW-DF2 made the structures and vibrations, from starts that learned potentials proposed, and r²SCAN+rVV10, optB88-vdW and RPBE are single points on those structures. optB88-vdW is close kin to rev-vdW-DF2, so their agreement shows little. RPBE has no dispersion, so it binds large fragments too weakly, to the slab and to each other. A star marks what is adsorbed. Energies are electronic, with no zero-point energy unless they say so. PET-MAD ran with D3 dispersion. The slab is W24Si60, with its lowest 48 atoms held, in a cell of 1.24 nm² by 25 Å, with a dipole correction. Its k-mesh is 2×2 shifted for structures and 3×3 for energies, which are extrapolated from a Gaussian smearing of 0.2 eV. Each energy had a search for lower electronic states. rev-vdW-DF2's also tested for a magnet, and the other methods have spin only where it found one. In a bond or a structure the slab's atoms are marked (s) and the layer's (l), and z is from the slab's highest atom under the layer alone. Atoms count as bonded within 1.22 times the sum of their covalent radii plus 0.1 Å, and hollows of different stacking aren't told apart. Wavenumbers are with the slab held still, so by the reduced mass the stretch of a bond to one of its atoms is too low, by up to about half where that atom is much the lighter. The layer is held still too, so the stretch of a heavy atom's bond to one of its light atoms can be several times too low. The layer serves as the surface. Its atoms stay near their places in the lowest arrangement found in which all touch the slab, and none of the slab's moves by over about 1.8 Å. Each energy is taken against that layer alone. Whatever the equation names is added to the whole layer. Whether such a layer would form, or last at a process's temperature, isn't tested here.", "the_layer_alone_in_rev-vdW-DF2": {"copies_by_their_bonds": {"Si to 1 Si": 10, "Si to 2 Si and 1 W": 6, "Si to 1 Si and 1 W": 2, "Si to 3 Si and 1 W": 1, "Si to 4 Si and 1 W": 1, "no bond to the slab": 1}, "contacts_of_bonding_length_between_copies": {"Si–Si": 33}, "it_rebuilds_the_face": "It moves atoms of the slab by up to about 1.3 Å."}, "known_errors": ["Against 9 binding energies of H, O and small molecules on Ru, Rh and Ir, derived from measurements, the mean absolute error was 0.33 eV (29% of the mean size) in rev-vdW-DF2, 0.49 (43%) in r²SCAN+rVV10, 0.33 (29%) in optB88-vdW and 0.29 (25%) in RPBE. In rev-vdW-DF2, all of them were too strong. RPBE's error is mostly that of NH₃ and two alkanes, which it binds too weakly or not at all. In rev-vdW-DF2, 7 differences between them of over 0.2 eV (0.61 on average) were 25% off, and 100% had the right sign. So rev-vdW-DF2 missed our pass mark (0.2 eV and 25%, with differences under 50% off and 85% right in sign). Trends between faces are barely tested. No measured case had a halogen, a precursor or a large ligand, or was on Mo or a compound.", "In all 26 whole reactions that were checked against tabulated enthalpies (of metal halides, carbonyls and RuO₄), all four methods put the way from the gaseous precursor to the film too far uphill, by a mean 1.6 to 1.9 eV a molecule (47% to 57% of the mean size). Their spread doesn't show this error, and how it's shared among the steps is unknown.", "That check is of clean faces. Among spectators only two values were checked, water's binding among O on Ru and CO's barrier to burning among O on Rh (with 0.44 of a layer, against the measured 0.5), and the mean absolute error was 0.18 eV (20% of the mean size) in rev-vdW-DF2, 0.33 (37%) in r²SCAN+rVV10, 0.18 (21%) in optB88-vdW and 0.27 (30%) in RPBE. These are too few for a pass.", "A lower arrangement may exist. A fragment that is no step's reactant has seldom had such a start.", "Of 161 random states and tops on covered faces, a search twice as long from another seed found one lower by over 0.1 eV for 29 (18%), by 1.12 eV at most, and only a higher one for 25. It found one for 1 of the 2 that had none.", "In 14 random cases with no spin in the narrower cells, VASP's r²SCAN+rVV10 gave the saddles' heights over their two ends within 0.008 eV of this program's on average (1.0% of their mean size), and 0.04 eV at worst."], "search": "The learned potential PET-MAD relaxed 40 starts, and then 16 changes to the lowest. Another learned potential relaxed the lowest again, with more starts. DFT relaxed 3 of the proposed structures.", "reaction": "W(solid) + H2O(g) → WO* + H2(g)", "its_energy_eV": {"covered": {"rev-vdW-DF2": -0.07, "r²SCAN+rVV10": -0.09, "optB88-vdW": -0.08, "RPBE": 0.25, "range": "0.34 eV, 278% of their mean size (0.02 eV without RPBE)", "signs": "differ, but only by RPBE's"}, "clean": {"rev-vdW-DF2": -0.41, "r²SCAN+rVV10": -0.37, "optB88-vdW": -0.51, "RPBE": -0.45}}, "rise_from_the_clean_face_eV": {"rev-vdW-DF2": 0.34, "r²SCAN+rVV10": 0.28, "optB88-vdW": 0.43, "RPBE": 0.7, "range": "0.42 eV, 96% of their mean size (0.15 eV without RPBE)", "signs": "agree"}, "in_rev-vdW-DF2": {"bonded": "W to 9 Si and 1 W; O to 1 Si", "bonded_on_the_clean_face": "W to 5 Si and 2 W", "bonds_to_the_slab_Å": {"W1–Si(l)": [2.45, 2.46, 2.65, 2.78, 2.93, 2.99], "W1–Si(s)": [2.57, 2.73, 2.87], "W1–W(s)": [3.02], "O2–Si(l)": [1.67]}, "own_bonds_Å": {"W1–O2": 2.04}, "bader_charge_e": -0.82, "bader_charges_e": {"W1": 0.58, "O2": -1.39}, "work_function_eV": {"the_layer_alone": 4.59, "with_it": 4.68}, "structure_Å": "W1 0.00 0.00 1.11; O2 -1.03 -0.96 2.60; W(s) -0.89 0.79 -1.66; Si(s) 1.52 -0.13 -0.95; Si(s) 0.93 2.18 -0.25; Si(s) -2.43 -0.62 -0.27; Si(l) -1.61 1.85 0.91; Si(l) 1.51 -2.07 2.20; Si(l) 1.47 1.92 2.20; Si(l) -2.57 -1.24 2.02; Si(l) 0.34 -2.16 0.00; Si(l) 2.76 -0.04 2.08"}, "doubts": ["Some of these results are doubtful; see the notes after them."], "notes_on_the_results": {"doubts": ["WO* moves distant atoms of the slab or the layer by up to 0.65 Å, so its energy may include a change of the face itself."]}, "run_times": ["a search for a fragment's layers with the learned potential PET-MAD (113 atoms): 3,032 s on 16 vCPUs (AMD EPYC).", "anneals by molecular dynamics, and relaxations with a learned potential, and not DFT (105 atoms): 112 s on one shared H100.", "relaxations with a learned potential, and not DFT, 2 runs (105 to 107 atoms): 2 to 12 s each on one shared H100.", "rev-vdW-DF2 relaxation of a slab in our DFT code, 8 runs (105 to 107 atoms): 77 to 237 s each on 16 vCPUs (AMD EPYC, Intel Xeon).", "rev-vdW-DF2 single point on a slab in our DFT code, with a search for lower electronic states, 6 runs (105 to 107 atoms): 21 to 302 s each on 16 vCPUs (AMD EPYC, Intel Xeon).", "a search for a fragment's poses with the learned potential PET-MAD (107 atoms): 473 s on 16 vCPUs (Intel Xeon).", "r²SCAN+rVV10 single point on a slab in our DFT code, with a search for lower electronic states, 3 runs (105 to 107 atoms): 144 to 462 s each on 16 vCPUs (AMD EPYC, Intel Xeon).", "optB88-vdW single point on a slab in our DFT code, with a search for lower electronic states, 3 runs (105 to 107 atoms): 37 to 49 s each on 16 vCPUs (AMD EPYC).", "RPBE single point on a slab in our DFT code, with a search for lower electronic states, 3 runs (105 to 107 atoms): 25 to 51 s each on 16 vCPUs (AMD EPYC, Intel Xeon).", "rev-vdW-DF2 force constants of an adsorbate by finite differences in our DFT code (107 atoms): 200 s on 16 vCPUs (Intel Xeon)."]}